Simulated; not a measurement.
{"formula": "YAu4Ge2", "space_group": "Cmmm", "property": "relaxed structure and formation energy", "method": {"name": "r²SCAN", "program": "dft", "known_error": "On alloys and other crystals with few anions or none in our tests, it missed measured formation enthalpies by 0.05 eV per atom and volumes by 1.5% on average. Its competing phases and elements may have used any of our builds. Put on one zero, their energies agreed within 0.13 meV per atom in nine of ten, but about one magnetic run in fifty ended in another state."}, "notes": ["The values with spin–orbit coupling rest on a further run, with no atom moved. All the others leave it out.", "The hull is built from a list of measured and predicted phases of these elements, in the same method. Most of those were relaxed by a learned potential and then loosely by DFT, which in a few left the potential's cell as it was.", "In our tests the cohesive energies of 22 transition metals missed by 0.4 eV per atom on average, and a compound carries its elements' errors in proportion.", "The states at the Fermi level are averaged over about 0.1 eV.", "A label such as Au1 counts that element's sites, in the structure's order.", "The formation energy is relative to hcp Y (ferromagnetic in r²SCAN, unlike the real metal; the moments lower that metal by about 40 meV per Y atom), fcc Au and diamond Ge.", "Our list of phases has no other structure of this formula, so none was compared."], "caution": "Some of these results are doubtful; see the notes after them.", "structure": {"cell": {"a": 4.434, "b": 13.871, "c": 4.385}, "sites": [["Y", "2a", 0, 0, 0], ["Au", "4i", 0, 0.3205, 0], ["Au", "4j", 0, 0.1738, 0.5], ["Ge", "4j", 0, 0.413, 0.5]], "relaxed_in": "r²SCAN", "before_relaxation": {"source": "a guess, made by putting other elements into a structure that a learned potential had relaxed, and scaling its cell", "space_group": "Cmmm", "cell": {"a": 4.171, "b": 15.775, "c": 4.159}, "sites": [["Y", "2a", 0, 0, 0], ["Au", "4i", 0, 0.3167, 0], ["Au", "4j", 0, 0.1822, 0.5], ["Ge", "4j", 0, 0.4231, 0.5]]}}, "values": {"formation_energy_eV_per_atom": -0.357, "energy_above_hull_meV_per_atom": 85, "cohesive_energy_eV_per_atom": 4.01, "band_gap_eV": 0.0, "states_at_fermi_level_per_eV_per_atom": 0.28, "unenhanced_sommerfeld_coefficient_mJ_per_K2_per_mol_of_atoms": 0.66, "density_g_per_cm3": 12.58, "volume_Å3_per_atom": 19.27, "magnetic_order": "none", "formation_energy_with_spin_orbit_eV_per_atom": -0.365, "band_gap_with_spin_orbit_eV": 0.0, "states_at_fermi_level_with_spin_orbit_per_eV_per_atom": 0.28, "dimensions_of_bonding": 3, "is_polar": false, "nearest_neighbours_Å": {"Ge–Ge": 2.41, "Au–Ge": 2.52, "Y–Au": 3.26}, "neighbours": {"Y": "8 Au (4 at 3.26 and 4 at 3.33 Å) and 8 Ge at 3.34 Å", "Au1": "2 Ge at 2.54 Å (119° apart), 8 Au (2 at 2.96, 2 at 2.99 and 4 at 3.12 Å) and 2 Y at 3.33 Å", "Au2": "2 Ge at 2.52 Å (123° apart), 8 Au (2 at 2.99, 2 at 3.06 and 4 at 3.12 Å) and 2 Y at 3.26 Å", "Ge": "1 Ge at 2.41 Å, 4 Au (2 at 2.52 and 2 at 2.54 Å) and 4 Y at 3.34 Å [1 more Au at 3.32 Å]"}, "lowest_mixture_of_other_formulas": [{"formula": "YAu4", "space_group": "I4/m", "share_of_atoms": 0.714, "formation_energy_eV_per_atom": -0.62, "structure_is_by_analogy": true}, {"formula": "Ge", "share_of_atoms": 0.286}], "energy_above_that_mixture_meV_per_atom": 85}, "notes_on_the_results": {"notes": ["DFT reaches this structure both by itself and after a learned potential has taken the relaxation's first steps. No distortion of lower symmetry was looked for, except any that an order of spins or orbitals brings, so the crystal may be unstable against one.", "The crystal's relaxation moved far from the starting structure.", "No lower state came from starting with parallel spins."]}, "run_times": {"relaxation_and_ground_state": ["The learned potential PET-MAD, first guess at the structure, which DFT may not use (7 atoms): 10 s on 4 vCPUs (Intel Xeon).", "r²SCAN single point, 6 runs (7 atoms): from 8 s (240 k-points, light settings) to 21 s (672 k-points) on 4 vCPUs, summing to 75 s.", "r²SCAN relaxation, 3 runs (7 atoms): from 13 s (96 k-points, 5 steps) to 40 s (256 k-points, 8 steps) on 4 vCPUs, summing to 80 s.", "r²SCAN relaxation (7 atoms, 672 k-points, 7 steps): 18 s on 16 vCPUs (AMD EPYC).", "r²SCAN single point with band energies (7 atoms, 336 k-points, bands at 286 k-points): 9 s on 16 vCPUs (AMD EPYC).", "r²SCAN single point with density of states (7 atoms, 189 k-points, 1,512-point k-mesh for the density of states): 8 s on 16 vCPUs (AMD EPYC).", "r²SCAN+SOC single point with density of states (7 atoms, 189 k-points, 1,512-point k-mesh for the density of states): 26 s on 16 vCPUs (AMD EPYC).", "Together these used 27 vCPU-minutes."]}}